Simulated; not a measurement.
{"formula": "NaAtBr2", "space_group": "R-3m", "property": "spin–orbit splittings at the band edges", "method": {"name": "r²SCAN with spin–orbit coupling", "program": "dft", "known_error": "In our tests on 11 semiconductors with no atom heavier than tellurium, r²SCAN's split-off energies were typically 5% under the measured ones (in Carrier and Wei, arXiv:cond-mat/0403409), while its gaps are usually too narrow, and its spin splittings have had only one test against measurement (Sakano et al., arXiv:1205.3005)."}, "notes": ["The bands, and so the gap, were made self-consistent with spin–orbit coupling, with no atom moved.", "The crystal has an inversion, which with time reversal keeps every level twofold, so no band's spins are split.", "Coordinates of k are in the reciprocal axes of the conventional cell.", "The remaining notes are on the crystal's structure and ground state.", "Nearly all the compounds of At from which the hull is built are copies of like elements' compounds, so a missing competing phase is likelier than usual.", "Spin–orbit coupling, left out unless a result names it, is strong in At. In our r²SCAN tests it raised four astatides' formation energies by 0.2 eV per At atom, lowered KAtF₄'s by as much, and narrowed the astatides' gaps by up to 0.9 eV.", "The ground state's two gaps alone don't show whether spin–orbit coupling has inverted the bands.", "With spin–orbit coupling a gap in r²SCAN+rVV10 is usually too narrow, unless the bands are inverted, so it needn't be nearer the real one than the gap without."], "caution": "Some of these results are doubtful; see the notes after them.", "values": {"r²SCAN_gap_without_the_coupling_eV": 1.03, "r²SCAN_gap_with_the_coupling_eV": 0.66, "valence_top_at": "Γ", "conduction_bottom_at": "zone-boundary point k = (0, 0, 1.5)", "valence_spin_splitting_meV": 0, "valence_spin_splitting_coefficient_α_eV_Å": 0, "conduction_spin_splitting_meV": 0, "conduction_spin_splitting_coefficient_α_eV_Å": 0}, "structure": {"cell": {"a": 4.455, "c": 25.365}, "sites": [["Na", "3a", 0, 0, 0], ["At", "3b", 0, 0, 0.5], ["Br", "6c", 0, 0, 0.3901]], "relaxed_in": "r²SCAN+rVV10", "starting_structure": "a guess, made by putting other elements into another crystal's structure, with its cell estimated from like compounds, by learned potentials and a fit to DFT's volumes"}, "ground_state": {"method": "r²SCAN+rVV10", "program": "dft", "energy_above_hull_meV_per_atom": 48, "magnetic_order": "none"}, "notes_on_the_results": {"notes": ["In so narrow a gap the coupling may have inverted the bands, which this calculation doesn't check.", "Without the coupling, neither edge is a threefold level that lies clear of the other bands, so no split-off energy is given.", "The remaining notes are on the crystal's structure and ground state.", "At its size, the gap in r²SCAN+rVV10 is typically 20 to 40% too narrow, by our tests, and can be under half the real one."]}, "run_times": {"this_property": ["r²SCAN single point, 2 runs (4 atoms): 5 s (64 k-points) and 8 s (338 k-points) on 4 vCPUs (AMD EPYC).", "r²SCAN single point with band energies, 2 runs (4 atoms, 64 k-points): 5 s (bands at 6 k-points) and 8 s (bands at 50 k-points) on 4 vCPUs (AMD EPYC).", "r²SCAN+SOC single point with band energies (4 atoms, 64 k-points, with a search for the band edges): 17 s on 16 vCPUs (AMD EPYC).", "Together these used 6.3 vCPU-minutes."]}}